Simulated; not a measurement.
{"formula": "Zr3Mn", "space_group": "Cmcm", "property": "magnetocrystalline anisotropy and orbital moments", "method": {"name": "r²SCAN with spin–orbit coupling, in the projected form, by second variation, summed by tetrahedra", "program": "dft", "known_error": "On 20 ferromagnetic metals in our tests, given their measured structures and orders, it had the measured easy direction for 16 and the anisotropy constant within a factor of two for 10, but another order can reverse its sign. r²SCAN has no unique form for spins that can tilt. On 60 random magnets with small cells, in the DFT code but with smearing, older PAW data and coarser k-meshes, the spin–orbit part in its multicollinear form, which we trust less, differed from the projected form's by a median of 21%, and had the other sign for 6. In the projected form, second variation came within 10% of self-consistent runs for 56 of the 58 of those that had both."}, "notes": ["These values belong to the calculated collinear order, which may well not be the real one, and another order would have others.", "The anisotropy is for 0 K, and includes the dipolar energy. We haven't tested the orbital moments against measurements.", "An element's sites are numbered as they come in the structure.", "The remaining notes are on the crystal's structure and ground state.", "r²SCAN can give a metal moments that are too large, or that the real one lacks, and can choose the wrong order."], "caution": "Some of these results are doubtful; see the notes after them.", "structure": {"cell": {"a": 3.206, "b": 11.287, "c": 9.419}, "sites": [["Zr", "4c", 0, 0.0518, 0.25], ["Zr", "8f", 0, 0.369, 0.0402], ["Mn", "4c", 0, 0.7627, 0.25]], "relaxed_in": "r²SCAN", "starting_structure": "a calculated one from the Alexandria database"}, "values": {"anisotropy_constant_MJ_per_m3": 0.087, "anisotropy_energy_meV_per_magnetic_atom": 0.046, "easy_axis": "a", "hard_axis": "c", "direction_is_clear_of_the_k_point_error": true, "orbital_moments_μB": {"spins along a": {"Zr1": -0.003, "Zr2": -0.009, "Mn": -0.004}, "spins along b": {"Zr1": -0.008, "Zr2": -0.013, "Mn": -0.003}}}, "ground_state": {"method": "r²SCAN", "program": "dft", "energy_above_hull_meV_per_atom": 78, "magnetic_order": "antiferromagnetic"}, "notes_on_the_results": {"notes": ["In the calculated order, spins are parallel out to 3.21 Å, and opposed in all of the Mn–Mn pairs at 4.98 Å and in all at 5.87 Å. The real crystal's pattern can be another.", "Spin–orbit coupling is added to the collinear state by second variation. In r²SCAN the spin moments within atomic spheres are Zr1 ±0.11, Zr2 ±0.26, Mn ±3.58 μB.", "The easiest direction is a. Spins along b cost 0.046 meV per magnetic atom more, and along c, the hardest, 0.090. The barrier between the first two is K = 0.087 MJ/m³, to within about 0.006 from the k-points and how they are summed.", "In meV per magnetic atom, the energy along b less that along a is made of −0.021 from spin–orbit coupling in second variation with smearing, −0.001 from removing the smearing and +0.068 from the dipolar fields between the atoms (without a sample's shape). Half the change in each element's spin–orbit energy is Zr −0.067, Mn +0.047. That splits what two elements cause together equally between them, and would add up to the first part if second order were exact.", "Orbital moments are means over a site's atoms, projected on orthogonalised (Löwdin) atomic orbitals, in second variation, and positive where parallel to the atom's spin.", "The elements' parts nearly cancel, so second variation may be far off a self-consistent result.", "The dipolar part is summed over the spin density of the run without spin–orbit coupling. It leaves out each atom's field on itself, taking an atom to be all the points that lie nearest to it.", "In its projected form, r²SCAN sees the spin density only along the direction that is being tested, so a tilt of the spins away from that direction has no exchange field.", "The finest k-mesh has 960 points. The directions' energies are summed on it by tetrahedra, which have no smearing but converge more slowly with the k-mesh. The density, the spin and orbital moments and the elements' shares have a Gaussian smearing of 0.1 eV. The PAW data and the cutoff, of 528 eV, are the defaults of the DFT code.", "The remaining notes are on the crystal's structure and ground state.", "Learned potentials relaxed some other structures of this formula and put them higher, and DFT didn't calculate them, so one may still be lower.", "Against the structure on which the magnetic orders were first compared, the lowest one's relaxation strains the crystal by up to 1.1% and shifts atoms by up to 0.04 Å."]}, "run_times": {"this_property": ["r²SCAN single point (16 atoms, 120 k-points, spin-polarised): 55 s on 8 vCPUs (Intel Xeon).", "NumPy and SciPy, dipolar sum over the spin density: 9 s on 8 vCPUs (Intel Xeon).", "r²SCAN single point with force-theorem magnetic anisotropy, continued from the converged state (16 atoms, 120 k-points, 960-point k-mesh for the non-self-consistent bands, spin-polarised): 8.8 min on 8 vCPUs (Intel Xeon).", "Together these used 79 vCPU-minutes."]}}